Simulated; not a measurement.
{"formula": "Rb2UTe3", "space_group": "C2/m", "property": "magnetic ground state among collinear orders", "method": {"name": "r²SCAN+rVV10", "program": "dft", "known_error": "On compounds of Ce, Yb and the actinides in our tests, it told rightly whether a magnet has a net moment or is an antiferromagnet in 29 of 41, and gave moments to 30 of 43 that have no magnetic order. Its competing phases and elements may have used any of our builds. Put on one zero, their energies agreed within 0.13 meV per atom in nine of ten, but about one magnetic run in fifty ended in another state."}, "notes": ["The moments are spins alone, and a site's is that within a sphere whose radius is about 0.4 of its atom's shortest bond.", "The values with spin–orbit coupling rest on a further run, with no atom moved and the spins started along c. All the others leave it out. A small change in an actinide's spin doesn't show that the coupling matters little.", "A partly filled 5f shell has several states in r²SCAN, and a calculation can end in one that is up to 0.1 eV per atom above the lowest, with another gap and another ranking of the magnetic orders.", "The moments on uranium are the spins alone, without the orbital moment, which opposes the spin and is usually as large or larger. The real moments on uranium, and their order, may be quite different, or they may vanish.", "The fillings of the 5f orbitals in these states weren't compared, so some of the difference between them may not be a coupling of the spins.", "With moments on an open 5f shell, the gap in r²SCAN+rVV10 was typically one to two thirds of HSE06's in our tests, both without spin–orbit coupling, which may narrow them.", "With spin–orbit coupling a gap in r²SCAN+rVV10 is usually too narrow, so it needn't be nearer the real one than the gap without."], "caution": "Some of these results are doubtful; see the notes after them.", "values": {"magnetic_order": "antiferromagnetic", "kind_of_order_is_decided_in_this_method": false, "net_moment_μB_per_formula_unit": 0.0, "site_moments_μB": {"U": [2.18, -2.18]}, "with_spin_orbit": {"sizes_of_spin_moments_μB": {"U": 1.99}}, "without_it_on_the_same_k_points": {"sizes_of_spin_moments_μB": {"U": 2.18}}, "list_of_orders": [{"order": "the ground state's order (spins opposed in all of the U–U pairs at 4.64 Å, all at 4.71 Å and all at 8.93 Å)", "energy_meV_per_magnetic_atom": -42}, {"order": "spins opposed in all of the U–U pairs at 4.64 Å, all at 4.71 Å and none at 8.93 Å", "energy_meV_per_magnetic_atom": -42}, {"order": "spins opposed in half of the U–U pairs at 4.64 Å, all at 4.71 Å and half at 8.93 Å", "energy_meV_per_magnetic_atom": -40}, {"order": "spins opposed in all of the U–U pairs at 4.64 Å, none at 4.71 Å and none at 8.93 Å", "energy_meV_per_magnetic_atom": -38}, {"order": "parallel spins", "energy_meV_per_magnetic_atom": 0}]}, "structure": {"cell": {"a": 8.133, "b": 14.067, "c": 8.877, "beta": 107.94}, "sites": [["Rb", "2a", 0, 0, 0], ["Rb", "2d", 0, 0.5, 0.5], ["Rb", "4g", 0, 0.3491, 0], ["U", "4h", 0, 0.1683, 0.5], ["Te", "4i", 0.1943, 0, 0.7043], ["Te", "8j", 0.2396, 0.1882, 0.289]], "relaxed_in": "r²SCAN+rVV10", "starting_structure": "a calculated one from the Materials Project"}, "ground_state": {"method": "r²SCAN+rVV10", "program": "dft", "energy_above_hull_meV_per_atom": 6}, "notes_on_the_results": {"notes": ["A like structure relaxes to a lower minimum, which may have another magnetic order, so the kind of order isn't decided.", "By their coarse meshes of k-points, the list's energies can be several meV off.", "The crystal lies 6 meV per atom above another structure of this formula, one from the Materials Project in space group C2/m, which starts out like this one and relaxes to a lower minimum.", "Spins are opposed in all of the U–U pairs at 4.67 Å and in all at 4.74 Å. The spins form alternating (010) layers, 2.3 to 4.7 Å apart.", "This is the lowest state found from 11 collinear starts. The list's distances and energies, per U, are from rougher runs with fewer k-points, on the structure relaxed from parallel spins. With the two compared states relaxed and with the full k-points, this state lies 47 meV per U below parallel spins. The list leaves out further states, from −36 up. In the list, the state at 0 is a metal.", "The lower structure of this formula is probably the crystal itself, calculated on other k-points, so the energy above the hull may be only their error."]}}